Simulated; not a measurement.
{"material": "amorphous Ta₆₉Al₃₁ oxide", "family": "amorphous high-κ oxides", "design": {"base": "Ta", "second": "Al", "second_percent": 31, "third": null, "third_percent": 0, "fourth": null, "fourth_percent": 0, "nitrogen": 0}, "nominal_atomic_percent": {"Al": 9.72, "O": 68.65, "Ta": 21.63}, "method": "The learned potential PET-MAD-S 1.6 cooled 6 melts of about 102 atoms (starting temperature 4000 to 4400 K) at 88 to 98 K/ps, with its pressure corrected to DFT's, to 45% of their starting temperature, and then to 300 K in a few ps. r²SCAN+rVV10 then relaxed each glass's atoms and volume at 0 K. Springs kept the hot anions from pairing. So fast a quench leaves more disorder than a real glass has, and the composition may really crystallise or unmix. VASP then calculated the cells in r²SCAN+rVV10 at one k-point, without spin. A cell counts as relaxed if no force is over 0.15 eV/Å. A learned potential proposes how the ions follow a strain or a field, and directions in which it slides are pinned. That can leave one cell's modulus a fifth too high. The moduli are Voigt's averages, an upper bound. Neighbours are counted within 1.32 times the cation's usual distance to its three nearest anions, and their means are over the cations. The mean bond length averages each kind of bond's median. The formation energy is from the elements' crystals and molecules, whose runs had their own cutoff and k-meshes, with no correction. The electrons' responses are plain r²SCAN's. The spectrum is of independent electrons on a finer mesh, with the empty bands raised by HSE06's shift. Tauc's line is fitted where α is 30,000 to 200,000 per cm, and no gap is given where it ends well below the cells' lowest transitions. The index is at 633 nm, from ε∞ in a finite field, with that spectrum's dispersion.", "check_against_measurements": {"summary": "Against measurements on dense films and bulk glasses of oxides and oxynitrides, this method's mean error, and its root-mean-square error in a change, were: density 1% low and 5% (45 cases); Young's modulus 18% low and 21% (29 cases); index 1% high and 3% (34 cases); dielectric constant κ 3% low and 37% (76 cases); Tauc gap 13% low and 23% (31 cases, and 1 with no value). Over amorphous materials of all sorts, they were 1% high and 2% for 50 bond lengths, and 1% high and 13% for 53 coordination numbers. No formation energy or thermal conductivity was compared.", "properties": {"density": {"bar": "met", "least_change_taken_as_resolved": "12%"}, "Young's modulus": {"bar": "missed, with an error in a change of 21% (23% among films), against a bar of 11% and 64% for predicting no change", "least_change_taken_as_resolved": "26%"}, "refractive index": {"bar": "missed, with an error in a change of 4.1% among films, against a bar of 3.5% and 19% for predicting no change", "least_change_taken_as_resolved": "7%"}, "dielectric constant κ": {"bar": "missed, with an error in a change of 37% (45% among films), against a bar of 15% and 90% for predicting no change", "least_change_taken_as_resolved": "57%"}, "Tauc gap": {"bar": "missed, with an error in a change of 23%, against a bar of 9% and 39% for predicting no change", "least_change_taken_as_resolved": "26%"}, "mean bond length": {"bar": "missed, with an error in a change of 2.7% among films, against a bar of 2% and 22% for predicting no change", "least_change_taken_as_resolved": "4%"}, "mean coordination number": {"bar": "missed, with an error in a change of 13% (15% among films), against a bar of 10% and 69% for predicting no change", "least_change_taken_as_resolved": "17%"}}}, "density_g_per_cm3": {"mean": 6.583, "standard_error": 0.074, "cells": 6}, "youngs_modulus_gpa": {"mean": 97.325, "standard_error": 7.988, "cells": 6}, "refractive_index": {"mean": 1.989, "standard_error": 0.021, "cells": 4}, "static_dielectric_constant": {"mean": 14.633, "standard_error": 0.733, "cells": 4}, "tauc_gap_ev": {"mean": 4.839, "standard_error": 0.09, "cells": 4}, "mean_coordination": {"mean": 5.24, "standard_error": 0.07, "cells": 6}, "mean_bond_length_angstrom": {"mean": 1.916, "standard_error": 0.005, "cells": 6}, "formation_energy_ev_per_atom": {"mean": -3.069, "standard_error": 0.005, "cells": 6}, "reuss_lower_bound_on_youngs_modulus_gpa": 80.283, "neighbours": {"Al": {"O": {"number": 4.45, "median_distance_angstrom": 1.791}}, "O": {"Al": {"number": 0.636, "median_distance_angstrom": 1.791}, "Ta": {"number": 1.76, "median_distance_angstrom": 1.961}}, "Ta": {"O": {"number": 5.598, "median_distance_angstrom": 1.961}}}, "spectrum": {"note": "Near and below the gap it includes the defect states that so fast a quench leaves.", "photon_energy_ev": [3.8, 4.3, 4.8, 5.3, 5.8, 6.3, 6.8, 7.3, 7.8], "epsilon_2": [0.0, 0.001, 0.04, 0.502, 1.959, 3.59, 4.421, 4.76, 4.412]}, "notes_on_the_results": {"remarks": ["HSE06's highest filled and lowest empty levels at Γ, which may be a defect's, lie 4.29, 4.72, 4.51, 5.09 eV apart in the cells. It puts the six levels on each side of the gap 1.08 eV further apart, on average, than r²SCAN does.", "Tauc's line is fitted to the cells' mean r²SCAN spectrum of independent electrons, raised by that much, where α is 30,000 to 200,000 cm⁻¹. α first reaches 10,000 cm⁻¹ at 4.95 eV and 100,000 cm⁻¹ at 5.50 eV.", "The cells' own indices are 1.999, 2.044, 1.953, 1.960, and those cells' mean density is 6.627 g/cm³."]}, "run_times": ["melt and quench on the learned potential PET-MAD-S 1.6 (with VASP's single points, to correct its pressure), 6 runs (102 atoms): 3,590 to 8,979 s each on 4 vCPUs (AMD EPYC, Intel Xeon).", "r²SCAN+rVV10 relaxation in VASP, 6 runs (102 atoms): 355 to 2,613 s each on 16 vCPUs (AMD EPYC).", "r²SCAN response to a field in VASP, 4 runs (102 atoms): 1,293 to 3,980 s each on 16 vCPUs (AMD EPYC, Intel Xeon).", "r²SCAN response to a field in VASP (again, by damped steps, as the Born charges had missed their sum rule) (102 atoms): 3,971 s on 16 vCPUs (AMD EPYC).", "r²SCAN+rVV10 force constants in VASP, 4 runs (102 atoms): 529 to 843 s each on 16 vCPUs (AMD EPYC, Intel Xeon).", "r²SCAN+rVV10 elastic constants in VASP, 6 runs (102 atoms): 702 to 1,432 s each on 16 vCPUs (AMD EPYC, Intel Xeon).", "HSE06 levels in VASP, 4 runs (102 atoms): 190 to 333 s each on 16 vCPUs (AMD EPYC, Intel Xeon).", "r²SCAN optical spectrum in VASP, 4 runs (102 atoms): 507 to 961 s each on 16 vCPUs (AMD EPYC)."]}